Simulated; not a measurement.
{"formula": "Rb8O3I2", "space_group": "C2/m", "property": "electric field gradients and quadrupole couplings", "method": {"name": "r²SCAN+rVV10", "program": "dft", "known_error": "In our tests on 74 crystals, 83 quadrupole couplings of various elements lay typically 10% from the measured ones, and within 25% four times in five, though small ones can be far off."}, "notes": ["The gradients are for atoms at rest. Vzz is the tensor's principal value of largest size. A coupling is the size of eQVzz/h, for the isotope's tabulated quadrupole moment Q (Stone, IAEA, INDC(NDS)-0833, 2021). A site's number counts its element's sites in the structure's order.", "Spin–orbit coupling is left out, which can move the gradients at and beside I. In our tests it moved some heavy elements' by next to nothing, and Bi's in Bi₂Se₃ by over half."], "caution": "Some of these results are doubtful; see the notes after them.", "values": {"sites": {"Rb1": {"Vzz_1e21_V_per_m2": 5.04, "asymmetry": 0.29, "isotope": "87Rb", "quadrupole_coupling_size_MHz": 16.3, "highest_NQR_line_MHz": 8.25}, "Rb2": {"Vzz_1e21_V_per_m2": 9.72, "asymmetry": 0.34, "isotope": "87Rb", "quadrupole_coupling_size_MHz": 31.4, "highest_NQR_line_MHz": 16.0}, "Rb3": {"Vzz_1e21_V_per_m2": 9.74, "asymmetry": 0.27, "isotope": "87Rb", "quadrupole_coupling_size_MHz": 31.4, "highest_NQR_line_MHz": 15.9}, "O1": {"Vzz_1e21_V_per_m2": -1.31, "asymmetry": 0.85, "isotope": "17O", "quadrupole_coupling_size_MHz": 0.809, "highest_NQR_line_MHz": 0.219}, "O2": {"Vzz_1e21_V_per_m2": 1.52, "asymmetry": 0.57, "isotope": "17O", "quadrupole_coupling_size_MHz": 0.941, "highest_NQR_line_MHz": 0.267}, "I": {"Vzz_1e21_V_per_m2": -2.49, "asymmetry": 0.54, "Vzz_axis": "along b", "isotope": "127I", "quadrupole_coupling_size_MHz": 41.4, "highest_NQR_line_MHz": 11.8}}}, "structure": {"cell": {"a": 17.062, "b": 8.457, "c": 7.248, "beta": 107.71}, "sites": [["Rb", "4i", 0.086, 0, 0.3938], ["Rb", "4i", 0.3945, 0, 0.492], ["Rb", "8j", 0.0875, 0.2152, 0.8768], ["O", "2a", 0, 0, 0], ["O", "4h", 0, 0.2584, 0.5], ["I", "4i", 0.271, 0, 0.8276]], "relaxed_in": "r²SCAN+rVV10", "starting_structure": "a calculated one from the Alexandria database"}, "ground_state": {"method": "r²SCAN+rVV10", "program": "dft", "energy_above_hull_meV_per_atom": 54, "magnetic_order": "none"}, "notes_on_the_results": {"notes": ["By Löwdin's projections, I's p orbital along the axis of Vzz holds 1.92 electrons, and the two across it 1.90 each on average. These counts move charge from anions to cations, so they compare only between sites with like neighbours, and to about 0.03 electron. In our tests an imbalance of under 0.2 electron followed the gradient poorly.", "Where the asymmetry is near 1, Vzz's sign and axis say little.", "The remaining notes are on the crystal's structure and ground state.", "At its size, the gap in r²SCAN+rVV10 is typically 20 to 40% too narrow, by our tests, and can be under half the real one."]}, "run_times": {"this_property": ["r²SCAN+rVV10 single point with electric field gradients (13 atoms, 80 k-points): 17 s on 16 vCPUs (Intel Xeon).", "r²SCAN+rVV10 single point (13 atoms, 80 k-points): 17 s on 16 vCPUs (AMD EPYC).", "Together these used 9.1 vCPU-minutes."]}}